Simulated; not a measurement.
{"formula": "SrBiCuS3", "space_group": "P2_1/m", "property": "lattice thermal conductivity", "of": {"temperature_K": 600}, "method": {"name": "the phonons' Boltzmann equation with three-phonon, four-phonon and isotope scattering, and wave-like tunnelling between branches, on forces from r²SCAN", "program": "The DFT code, phono3py 4.13 and FourPhonon 1.3, with our own scripts for the force constants", "known_error": "In our tests near 300 K, some in PBEsol, crystals that were too anharmonic for this method or had imaginary modes came out at 0.3 to 4 times the measured value."}, "notes": ["The crystal is taken as perfectly ordered, and any mixing of its elements on one kind of site, as in a solid solution, would usually lower the conductivity, and greatly if their masses differ widely.", "An element's sites are numbered in the order in which the structure lists them.", "Wavevectors q are in the reciprocal axes of the conventional cell.", "The vibrations are calculated without spin–orbit coupling, which can shift them with such heavy atoms.", "The remaining notes are on the crystal's structure and ground state.", "The ground state's two gaps alone don't show whether spin–orbit coupling has inverted the bands.", "r²SCAN puts Cu's and Ag's filled d levels too high, so such a compound's gap is typically 0.6 to 1.1 eV too narrow, and can close.", "With spin–orbit coupling a gap in r²SCAN is usually too narrow, unless the bands are inverted, so it needn't be nearer the real one than the gap without."], "caution": "Some of these results are doubtful; see the notes after them.", "structure": {"cell": {"a": 8.471, "b": 3.974, "c": 8.665, "beta": 102.6}, "sites": [["Sr", "2e", 0.178, 0.25, 0.2358], ["Bi", "2e", 0.6661, 0.25, 0.1688], ["Cu", "2e", 0.08, 0.25, 0.5825], ["S", "2e", 0.1057, 0.25, 0.8637], ["S", "2e", 0.5728, 0.25, 0.8331], ["S", "2e", 0.7949, 0.25, 0.4936]], "relaxed_in": "r²SCAN", "starting_structure": "a calculated one from the Alexandria database"}, "values": {"conductivity_W_per_m_K": null}, "ground_state": {"method": "r²SCAN", "program": "dft", "energy_above_hull_meV_per_atom": 15, "magnetic_order": "none"}, "notes_on_the_results": {"notes": ["The conductivity isn't settled, since in displacements as large as thermal motion's at 600 K the cubic forces are 32.7% of the harmonic ones, and we trust force constants of the lattice at rest only up to 30%. The fitted force constants give no imaginary phonon.", "Its phonons' widths are on average 20.3% of their frequencies, counting none as over 100%, where we trust this perturbation theory only up to 8%. Without four-phonon scattering, whose calculated rates are unsure once they are so high, the mean width would be 13.6%. The solution itself came to 0.73 W/(m K), as a mean over directions. That and the figures below may be far off, and count as no values. In our tests, crystals that were too anharmonic mostly came out at 0.4 to 0.9 times their measured conductivities, but CuI at 4 times. The force constants were fitted to the forces in 118 randomly displaced supercells, with Born charges found by perturbation theory with r²SCAN.", "By direction, the solution came to 0.66 W/(m K) along a, 0.93 along b and 0.59 along c, and its principal values are 0.56, 0.72 and 0.93. The lowest lies 25° from c.", "The heat capacity is 1.72 MJ/(m³ K). In displacements as large as classical thermal motion's, the cubic forces are 33% of the harmonic ones. The strongest bonds set that figure, which says little of a loosely held atom. Over all the modes, most of which carry little heat, the phonons' widths are on average 20.3% of their frequencies, and would be 13.6% without four-phonon scattering. Four-phonon collisions make 19% of the scattering of those that carry the heat.", "Half of the heat is carried by phonons below 31 cm⁻¹, and nine tenths below 113, in a spectrum that reaches 295. Half is carried by free paths of over 10 nm, in modes that hold 0.41% of the heat capacity. Half is carried by phonons that are faster than 2.0 km/s, and half by those that live longer than 4.9 ps. These medians follow whichever modes still carry the heat, so more scattering can raise them.", "By frequency, in steps of 20 cm⁻¹ from zero, the shares of the heat are 22, 44, 15, 5, 2, 2, 3 and 2%, with 4% above 160. By branch, counted from the lowest at each wavevector, the first 6 carry 31, 22, 23, 4, 2 and 1%, and the other 30 together 18%.", "These are the 8 modes with the largest shares of the heat on this mesh of 735 wavevectors, each with its number of equivalent wavevectors, its frequency, speed and lifetime, and their joint share: branch 1 at q = (0, 1/15, 0), ×2, 11 cm⁻¹, 2.0 km/s, 55 ps, 3.5%; branch 3 at q = (1/7, 0, 0), ×2, 22 cm⁻¹, 3.6 km/s, 16 ps, 3.5%; branch 3 at q = (1/7, 0, −1/7), ×2, 28 cm⁻¹, 3.8 km/s, 15 ps, 3.3%; branch 1 at q = (1/7, 0, 0), ×2, 12 cm⁻¹, 2.1 km/s, 42 ps, 3.0%; branch 3 at q = (0, 1/15, 0), ×2, 26 cm⁻¹, 4.5 km/s, 9.2 ps, 3.0%; branch 3 at q = (0, 1/15, 1/7), ×4, 32 cm⁻¹, 3.8 km/s, 7.4 ps, 3.0%; branch 1 at q = (1/7, 1/15, 0), ×4, 16 cm⁻¹, 2.0 km/s, 22 ps, 2.5%; branch 3 at q = (0, 0, 1/7), ×2, 23 cm⁻¹, 4.0 km/s, 9.7 ps, 2.5%. The modes nearest Γ also stand for the longer waves that the mesh misses, so their shares, and those of the lowest frequencies, depend on the mesh. The four-phonon rates are sampled at random, so the lifetime and share of a mode that is scattered mostly that way can be far off.", "It would be 18% higher without four-phonon scattering, the same with one isotope of each element, and the same by relaxation times, which treat every collision as resisting the flow. Tunnelling between modes gives 40% of it, or 0.30 W/(m K), which is left out of the shares of the heat above. Our own correction for the longest sound waves, which phono3py's mesh samples poorly, gives 10% of the conductivity. In grains of 100 nm, whose walls scatter every phonon, it is 0.65 W/(m K), or 89% as much. That includes 0.30 W/(m K) of tunnelling, which was calculated again with the walls' scattering added to the modes' widths. Of the heat in those grains, tunnelling aside, half is carried below 35 cm⁻¹ and nine tenths below 126, and the lowest three branches carry 70%. With tunnelling, the conductivity within such a grain is 0.58 W/(m K) along a, 0.84 along b and 0.52 along c. Tunnelling isn't calculated again for the mean values without four-phonon scattering and with one isotope of each element, but is held at 0.30 W/(m K).", "By the fitted force constants, the lowest optical mode at Γ is 45 cm⁻¹, with 68% of its kinetic energy on Bi and 23% on Sr; and the lowest mode of the waves that double the cell, at q = (1/2, 0, 1/2), is 28 cm⁻¹, with 48% of its kinetic energy on Bi, 30% on Cu and 20% on S (12% on S3). Under 40 cm⁻¹ the fit can be off by tens of cm⁻¹, and can hide a weak instability. A mode can be low because its atoms are heavy, so these shares needn't show which atom is held most loosely.", "At 600 K its phonons are strongly damped. Heat then also shifts their frequencies, which is left out, and can change the value by a third or more.", "A separate calculation of its harmonic spectrum, by frozen waves, found no imaginary mode at its own wavevectors.", "The remaining notes are on the crystal's structure and ground state.", "The crystal lies 15 meV per atom above another structure of this formula, one built by analogy with a form of SrLaCuS₃, in space group Pnma."]}, "run_times": {"this_property": ["Drawing of randomly displaced supercells: 1 s on 4 vCPUs (Intel Xeon).", "r²SCAN single point, 80 runs: from 10 s (60 atoms, 4 k-points) to 66 s (60 atoms, 2×2×2 k-mesh) on 16 vCPUs, summing to 24 min.", "r²SCAN single point, 42 runs: from 22 s (36 atoms, 2×2×2 k-mesh) to 38 s (48 atoms, 4 k-points) on 4 vCPUs (AMD EPYC), summing to 21 min.", "r²SCAN DFPT permittivity and Born charges with their ground state (12 atoms, 80 k-points, further k-points of its own for the field's response): 58 s on 16 vCPUs (AMD EPYC).", "phono3py and FourPhonon, phonon Boltzmann transport with three-phonon scattering and randomly sampled four-phonon processes, after a fit of force constants to given forces (12 atoms, 735 three-phonon q-points): 7.7 min on 16 vCPUs (AMD EPYC).", "Together these used 10 vCPU-hours."]}}